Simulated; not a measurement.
{"formula": "Sc4Ir2Cu", "space_group": "R-3m", "property": "Mössbauer parameters", "of": {"nucleus": "193Ir"}, "method": {"name": "r²SCAN", "program": "dft", "known_error": "These runs use's own PAW data, which differ from the ground state's."}, "notes": ["Spin–orbit coupling is left out, which can move the gradients at and beside Ir. In our tests it moved some heavy elements' by next to nothing, and Bi's in Bi₂Se₃ by over half."], "values": {"sites": {"Ir": {"isomer_shift_mm_per_s": 2.59, "quadrupole_splitting_mm_per_s": 0.42, "Vzz_1e21_V_per_m2": 2.75, "asymmetry": 0, "Vzz_axis": "along c (towards a neighbouring Sc)"}}}, "structure": {"cell": {"a": 4.538, "c": 21.947}, "sites": [["Sc", "6c", 0, 0, 0.128], ["Sc", "6c", 0, 0, 0.3787], ["Ir", "6c", 0, 0, 0.2525], ["Cu", "3a", 0, 0, 0]], "relaxed_in": "r²SCAN", "starting_structure": "a calculated one from the Alexandria database"}, "ground_state": {"method": "r²SCAN", "program": "dft", "energy_above_hull_meV_per_atom": 4, "magnetic_order": "none"}, "notes_on_the_results": {"notes": ["The parameters are for atoms at rest. Velocities are for the γ ray of 73 keV. The splitting has the sign of eQVzz, for the ground level's tabulated quadrupole moment Q of +751 mb (Stone, IAEA, INDC(NDS)-0833, 2021).", "By Löwdin's projections in the DFT code, Ir's d orbitals hold 8.21 electrons, and dxy + dx²−y² − (dxz + dyz)/2 − dz² is +0.01, with z along the axis of Vzz. These counts move charge from anions to cations, so they compare only between sites with like neighbours, and to about 0.03 electron. A positive imbalance makes Vzz more positive, but uneven p orbitals, which aren't counted, often outweigh it.", "The isomer shift is against Ir metal, from the density at the nucleus by a straight line that is fitted to the measured shifts of 7 sites. So few sites make the known error itself unsure, and five of them are complex ions, which we calculated in salts of our own choice."]}, "run_times": {"this_property": ["r²SCAN single point with electric field gradients (7 atoms, 2,916 k-points): 34 s on 4 vCPUs (Intel Xeon).", "r²SCAN single point with electric field gradients on a coarser k-mesh as a check (7 atoms, 1,372 k-points): 27 s on 4 vCPUs (Intel Xeon).", "r²SCAN single point (7 atoms, 864 k-points): 17 s on 4 vCPUs (AMD EPYC).", "Together these used 5.2 vCPU-minutes."]}}